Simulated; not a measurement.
{"formula": "Mn2Fe(CN)6", "space_group": "P-31m", "property": "electric field gradients and quadrupole couplings", "method": {"name": "r²SCAN", "program": "dft", "known_error": "In our tests on 74 crystals, none a known magnet or with a U, 83 quadrupole couplings lay typically 10% from the measured ones, but small ones can be far off, and in four salts with nearly degenerate d orbitals Fe's Mössbauer splittings were mostly 1.6 to 3 times too large."}, "notes": ["The gradients are for atoms at rest. Vzz is the tensor's principal value of largest size. A coupling is the size of eQVzz/h, for the isotope's tabulated quadrupole moment Q (Stone, IAEA, INDC(NDS)-0833, 2021).", "The gradients are those of the magnetic state, whose order, uneven filling of the orbitals or slight distortion can give a site a gradient or an asymmetry that the structure's symmetry forbids. Where it makes a site's atoms differ, the largest is given. An NQR line leaves out the hyperfine field of that order, which would split it.", "The remaining notes are on the crystal's structure and ground state.", "r²SCAN can choose the wrong magnetic order, or give one to a crystal that really has none."], "caution": "The crystal's structure or ground state is in some doubt; see the notes after the results.", "structure": {"cell": {"a": 5.982, "c": 6.433}, "sites": [["Mn", "2c", "1/3", "2/3", 0], ["Fe", "1b", 0, 0, 0.5], ["C", "6k", 0.2445, 0, 0.3215], ["N", "6k", 0.3826, 0, 0.1916]], "relaxed_in": "r²SCAN", "starting_structure": "a calculated one from the Open Quantum Materials Database"}, "values": {"sites": {"Mn": {"Vzz_1e21_V_per_m2": 0.33, "asymmetry": 0.0, "Vzz_axis": "along c", "isotope": "55Mn", "quadrupole_coupling_size_MHz": 2.59, "highest_NQR_line_MHz": 0.778}, "Fe": {"Vzz_1e21_V_per_m2": -0.98, "asymmetry": 0.0}, "C": {"Vzz_1e21_V_per_m2": -6.69, "asymmetry": 0.16}, "N": {"Vzz_1e21_V_per_m2": -4.6, "asymmetry": 0.02, "isotope": "14N", "quadrupole_coupling_size_MHz": 2.27, "highest_NQR_line_MHz": 1.71}}}, "ground_state": {"method": "r²SCAN", "program": "dft", "energy_above_hull_meV_per_atom": 191, "magnetic_order": "antiferromagnetic"}, "notes_on_the_results": {"notes": ["By Löwdin's projections, Mn's d orbitals hold 5.20 electrons, and dxy + dx²−y² − (dxz + dyz)/2 − dz² is 0.00, with z along the axis of Vzz. These counts move charge from anions to cations, so they compare only between sites with like neighbours, and to about 0.03 electron. A positive imbalance makes Vzz more positive, but uneven p orbitals, which aren't counted, often outweigh it.", "The remaining notes are on the crystal's structure and ground state.", "Without a U, the gap in r²SCAN of a compound with moments on an open d shell can be several times too narrow."]}, "run_times": {"this_property": ["r²SCAN single point with electric field gradients (30 atoms, 147 k-points, spin-polarised): 13 s on 16 vCPUs (AMD EPYC).", "r²SCAN single point (30 atoms, 147 k-points, spin-polarised): 20 s on 16 vCPUs (AMD EPYC).", "Together these used 8.8 vCPU-minutes."]}}